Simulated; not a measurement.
{"formula": "CaBi2", "space_group": "Cmcm", "property": "relaxed structure and ground state", "method": {"name": "revPBE", "program": "dft", "in_general": "The crystal is relaxed with density functional theory in a plane-wave PAW code, using revPBE, a GGA functional, with spin. DFT starts from a learned potential's guess (PET-MAD or PET-OMat) where that lies near the starting structure, and from the starting structure too where the guess goes far. A few collinear magnetic orders are tried wherever a moment survives, and the relaxation keeps the starting symmetry unless such an order lowers it. All this is at 0 K, for perfectly ordered crystals, without zero-point energy, spin–orbit coupling, a Hubbard U or long-range dispersion forces."}, "values": {"volume_Å3_per_atom": 32.39, "density_g_per_cm3": 7.83, "formation_energy_eV_per_atom": -0.521, "band_gap_eV": 0.0, "magnetic_order": "none"}, "structure": {"cell": {"a": 4.838, "b": 17.363, "c": 4.627}, "sites": [["Ca", "4c", 0, 0.0991, 0.25], ["Bi", "4c", 0, 0.435, 0.25], ["Bi", "4c", 0, 0.7421, 0.25]], "relaxed_in": "revPBE", "starting_structure": "a measured one from the Crystallography Open Database", "before_relaxation": {"space_group": "Cmcm", "cell": {"a": 4.697, "b": 17.069, "c": 4.613}, "sites": [["Ca", "4c", 0, 0.0974, 0.25], ["Bi", "4c", 0, 0.4342, 0.25], ["Bi", "4c", 0, 0.7449, 0.25]]}}, "measured": ["Measured at an unlisted temperature: a = 4.697 Å, b = 17.069 Å and c = 4.613 Å (Winiarski et al., Physical Chemistry Chemical Physics, 2016; COD 7226121). The relaxed volume is 5.1% larger. In the measured cell, the relaxed fractional coordinates put every atom within 0.05 Å of its measured place."], "notes_on_the_results": {"notes": ["Relaxed CaBi₂: space group Cmcm, 6 atoms in the primitive cell, 32.39 Å³ per atom, 7.83 g/cm³", "Neighbours: Ca has 10 Bi at 3.40 to 3.74 Å and 2 Ca at 4.15 Å. Bi1 has 2 Bi at 3.23 Å and 6 Ca (4 at 3.40 and 2 at 3.74 Å). Bi2 has 4 Bi at 3.36 Å and 4 Ca (2 at 3.47 and 2 at 3.60 Å).", "Formation energy: −0.521 eV per atom, from fcc Ca (space group Fm-3m) and rhombohedral Bi (space group R-3m).", "Magnetism: no moments survive from a start with parallel spins.", "Band gap (revPBE): none, so it is a metal. The density of states at the Fermi level, averaged over about 0.1 eV, is 0.34 per eV per atom."]}, "run_times": {"this_calculation": ["revPBE single point, 4 runs (6 atoms): from 5 s (48 k-points, spin-polarised) to 12 s (448 k-points) on 4 vCPUs (AMD EPYC), summing to 34 s.", "revPBE relaxation (6 atoms, 224 k-points, 5 steps): 12 s on 4 vCPUs (AMD EPYC).", "revPBE relaxation (6 atoms, 448 k-points, 5 steps): 22 s on 16 vCPUs (Intel Xeon).", "revPBE single point with band energies (6 atoms, 280 k-points, bands at 214 k-points): 12 s on 4 vCPUs (AMD EPYC).", "Together these used 9.7 vCPU-minutes."]}}